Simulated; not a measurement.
{"formula": "Pd2Te", "space_group": "Pnma", "property": "Bader charges", "method": {"name": "r²SCAN, with Bader's analysis of the density", "program": "our DFT code", "known_error": "In our tests on over 100 crystals, our DFT code's and VASP's mean charges of an element differed by 0.01 e in the median, and by about 0.3 e at most, in perchlorates, where our DFT code's match a calculation with all the electrons."}, "notes": ["Sites are numbered by element in the order of the structure's list, and are given only where an element's atoms differ by 0.05 e or more.", "A Bader charge is not an oxidation state: in a salt it's usually smaller, and in an alloy it also counts how the atoms share the space.", "Our own script averages the atoms' charges, and gives any maximum of the density on a bond between two like atoms of a non-metal or metalloid to those atoms.", "Electrons between the atoms, as in an electride, count as an atom's unless the density has a maximum there.", "The values leave out spin–orbit coupling."], "structure": {"cell": {"a": 8.871, "b": 3.899, "c": 6.607}, "sites": [["Pd", "4c", 0.0752, 0.25, 0.1581], ["Pd", "4c", 0.3798, 0.25, 0.9908], ["Te", "4c", 0.1372, 0.25, 0.7632]], "relaxed_in": "r²SCAN", "starting_structure": "a calculated one from the Alexandria database"}, "values": {"mean_charges_e": {"Pd": -0.13, "Te": 0.26}, "charges_of_unlike_sites_e": {"Pd1": -0.09, "Pd2": -0.16}, "mean_basin_volumes_Å3": {"Pd": 17.6, "Te": 21.9}}, "ground_state": {"method": "r²SCAN", "program": "our DFT code", "energy_above_hull_meV_per_atom": 30, "magnetic_order": "none"}, "run_times": {"this_property": ["Our DFT code, r²SCAN single point with Bader charges (12 atoms, 360 k-points): 42 s on 4 vCPUs (AMD EPYC)."]}}